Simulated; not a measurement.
{"formula": "CoAuF5", "space_group": "C2/c", "property": "electric field gradients and quadrupole couplings", "method": {"name": "r²SCAN+U (U = 2.3 eV on Co)", "program": "dft", "known_error": "These runs use the DFT code's usual PAW data, as the ground state did."}, "notes": ["The gradients are for atoms at rest. Vzz is the tensor's principal value of largest size. A coupling is the size of eQVzz/h, for the isotope's tabulated quadrupole moment Q (Stone, IAEA, INDC(NDS)-0833, 2021). A site's number counts its element's sites in the structure's order.", "Spin–orbit coupling is left out, which can move the gradients at and beside Au. In our tests it moved some heavy elements' by next to nothing, and Bi's in Bi₂Se₃ by over half.", "The gradients are those of the magnetic state, whose order, uneven filling of the orbitals or slight distortion can give a site a gradient or an asymmetry that the structure's symmetry forbids. Where it makes a site's atoms differ, the largest is given. An NQR line leaves out the hyperfine field of that order, which would split it.", "The remaining notes are on the crystal's structure and ground state.", "In our tests on five chlorides and bromides, the gap in r²SCAN with a U was up to 1.5 eV too narrow. We have tested no fluoride, whose gap may be several eV too narrow.", "r²SCAN+U can choose the wrong magnetic order, or give one to a crystal that really has none."], "caution": "The crystal's structure or ground state is in some doubt; see the notes after the results.", "structure": {"cell": {"a": 7.234, "b": 7.586, "c": 7.631, "beta": 109.59}, "sites": [["Co", "4a", 0, 0, 0], ["Au", "4b", 0, 0.5, 0], ["F", "4e", 0, 0.0536, 0.25], ["F", "8f", 0.0487, 0.2568, 0.9499], ["F", "8f", 0.2034, 0.4355, 0.3969]], "relaxed_in": "r²SCAN+U (U = 2.3 eV on Co)", "starting_structure": "a guess, made by putting other elements into another crystal's structure, and relaxing or resizing it with learned potentials"}, "values": {"sites": {"Co": {"Vzz_1e21_V_per_m2": 9.02, "asymmetry": 0.4, "isotope": "59Co", "quadrupole_coupling_size_MHz": 91.6, "highest_NQR_line_MHz": 19.3}, "Au": {"Vzz_1e21_V_per_m2": -22.7, "asymmetry": 0.19, "Vzz_axis": "at 90° to its shortest bond (to F)", "isotope": "197Au", "quadrupole_coupling_size_MHz": 300, "highest_NQR_line_MHz": 151}, "F1": {"Vzz_1e21_V_per_m2": 11.2, "asymmetry": 0.03}, "F2": {"Vzz_1e21_V_per_m2": 23.7, "asymmetry": 0.1}, "F3": {"Vzz_1e21_V_per_m2": 21.4, "asymmetry": 0.25}}}, "ground_state": {"method": "r²SCAN+U", "program": "dft", "energy_above_hull_meV_per_atom": null, "magnetic_order": "antiferromagnetic"}, "notes_on_the_results": {"notes": ["By Löwdin's projections in the DFT code, Au's d orbitals hold 8.84 electrons, and dxy + dx²−y² − (dxz + dyz)/2 − dz² is −0.89, with z along the axis of Vzz. These counts move charge from anions to cations, so they compare only between sites with like neighbours, and to about 0.03 electron. A positive imbalance makes Vzz more positive, but uneven p orbitals, which aren't counted, often outweigh it.", "The gradient at Au is less sure than the known error says. Those of linear gold(I) were 11 to 38% too small, and those of square-planar gold(III) up to 1.9 mm/s off, most of all where the measured one is near zero.", "The remaining notes are on the crystal's structure and ground state.", "The electrons with a U may settle in several states, and this is the lowest that a search found in this cell.", "We don't give the energy above the hull, which is in doubt."]}, "run_times": {"this_property": ["r²SCAN+U single point with electric field gradients (14 atoms, 192 k-points, spin-polarised): 5.7 min on 4 vCPUs (Intel Xeon).", "r²SCAN+U single point (14 atoms, 192 k-points, spin-polarised): 42 s on 16 vCPUs (AMD EPYC).", "Together these used 34 vCPU-minutes."]}}